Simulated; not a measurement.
{"formula": "Bi2O3", "space_group": "P2_1/c", "property": "point defect", "of": {"defect": "Bi vacancy", "site": ["Bi", "4e", 0.0239, 0.1822, 0.3624]}, "method": {"name": "HSE06 supercell at one k-point, with the atoms held where r²SCAN left them after a search in PBEsol, and corrected for its size", "program": "VASP 6.6.1, with our DFT code for the band gap and the permittivities, and pydefect 0.10.1 for the correction", "known_error": "This sort of defect wasn't checked systematically, but donors' levels deeper than 0.1 eV were 0.3 eV from measured ones on average, and anion vacancies' 0.5 eV."}, "notes": ["Only the nearest neighbours are listed, so longer bonds may be left out.", "In such a compound of Bi, HSE06's gap may be too wide as well as too narrow, and the levels' depths err with it.", "The remaining notes are on the crystal's structure and ground state.", "With spin–orbit coupling a gap in r²SCAN is usually too narrow, so it needn't be nearer the real one than the gap without."], "caution": "Some of these results are doubtful; see the notes after them.", "values": {"host_band_gap_eV": 3.37, "stable_charges": null, "transition_levels": [{"charges": "+3/+2", "above_valence_band_eV": 0.12, "below_conduction_band_eV": 3.25}, {"charges": "+2/0", "above_valence_band_eV": null, "below_conduction_band_eV": null}, {"charges": "0/-3", "above_valence_band_eV": 0.91, "below_conduction_band_eV": 2.46}]}, "structure": {"cell": {"a": 5.869, "b": 8.224, "c": 7.514, "beta": 112.92}, "sites": [["Bi", "4e", 0.0239, 0.1822, 0.3624], ["Bi", "4e", 0.4588, 0.5418, 0.723], ["O", "4e", 0.2321, 0.5287, 0.991], ["O", "4e", 0.265, 0.5478, 0.373], ["O", "4e", 0.2771, 0.1964, 0.2086]], "relaxed_in": "r²SCAN", "starting_structure": "a measured one from the Crystallography Open Database"}, "ground_state": {"method": "r²SCAN", "program": "our DFT code", "energy_above_hull_meV_per_atom": 0, "magnetic_order": "none"}, "notes_on_the_results": {"notes": ["Charges from +3 to −3 were calculated, in a supercell of 60 atoms whose images lie 10.1 Å apart. There, at one mean-value k-point, away from Γ, VASP relaxed 47 defect structures with PBEsol, and then, with r²SCAN, the best at each charge that the defect held. A relaxation stops, often at its first step in the second functional, once it is predicted to gain under 4 meV more in the first or 8 meV in the second, and that gain is counted. One that runs out of steps may have up to 50 meV left. The size correction (after Kumagai and Oba) uses a static permittivity of 22 to 42 by axis. Of two sites it is on the one that is lowest at a charge of −3, by 0.29 eV in PBEsol. Its other charges were started only there, and on another site its levels may differ.", "VASP then ran HSE06 on eight of the defect's structures and on the perfect cell, with the atoms held. Those are the states that were stable in r²SCAN or might become so, and the hybrid hasn't tested any other charge. The valence-band top is the perfect cell's highest level, moved by r²SCAN's step from its k-point to the true top, and the gap of 3.4 eV is HSE06's by our DFT code. These values leave out spin–orbit coupling, which narrows the ground state's gap by 0.28 eV.", "At a charge of +1 its lowest structure was run only without spin, between two states that have spin. So a lower state there may have been missed, and the level that skips it isn't settled.", "A hybrid can put a charge's structures and spins in another order than r²SCAN does, and tends to favour bonds between anions. So any other one that r²SCAN had relaxed was to be repeated too, if by r²SCAN's differences of energy it would come within 0.2 eV of being stable in HSE06, or within 0.8 eV where it has more such bonds than r²SCAN's choice. That added four runs, at a charge of +2, +1, 0 and −1. For the charge of +1, a state with one more such bond and no unpaired electron lies 0.12 eV below the first one that HSE06 ran, and takes its place. r²SCAN had put it 0.10 eV above its own choice. For the charge of 0, a state with one more such bond lies 0.47 eV below the first one that HSE06 ran, and takes its place. r²SCAN had put it 0.06 eV above its own choice.", "As the Fermi level rises through the gap, the defect's charge seems to go from +3 to +2, then 0, then −3. (+3/+2) lies 0.12 eV above the valence-band top and 3.25 eV below the conduction-band bottom. (+2/0) isn't settled, and came out 0.82 eV above the valence-band top and 2.55 eV below the conduction-band bottom. It takes more than one electron at once, but there the charge +1 lies 0.01 eV higher, so near that a negative U isn't shown. (0/−3) lies 0.91 eV above the valence-band top and 2.46 eV below the conduction-band bottom. It takes more than one electron at once (negative U), and there the charge −1 lies 0.18 eV higher and −2 lies 0.26 eV higher.", "At a charge of −3, its 4 nearest O (at first 2.12 to 2.52 Å away) move by 0.1 to 0.5 Å outwards. At a charge of 0, with one unpaired electron and 91% of the atoms' spin on two O, one O atom nearby moves 2.0 Å, and then has 1 O at 1.36 Å. At a charge of +2, with one unpaired electron and 93% of the atoms' spin on two O, one O atom nearby moves 2.1 Å, and then has 1 O at 1.34 Å. At a charge of +3, one O atom nearby moves 2.4 Å, into the empty site, and then has 2 O at 1.38 to 1.45 Å, while one other O atom moves 1.4 Å towards the site, and 4 atoms have between them formed 3 O–O bonds of 1.38 to 1.51 Å.", "At a charge of 0, HSE06 leaves a force of 1.9 eV/Å, net of any in the perfect cell, on an atom, so that state might gain up to some tenths of an eV by relaxing.", "At a charge of +1 at least one starting structure didn't settle, or rearranged the whole cell, and is left out. At a charge of −1 or above, the vacancy's holes can bond the anions around it in many ways. So further starting structures brought those anions together, or moved one towards the empty site. The most promising new structures, if any, were also relaxed in r²SCAN, and count where it finds them clearly lower. A still lower one isn't ruled out. That near the valence-band top, and at so high a charge, (+3/+2) may not lie in the gap at all, given the error of the correction for the cell's size.", "The remaining notes are on the crystal's structure and ground state.", "Without spin–orbit coupling, a wide gap in r²SCAN of an oxide of Bi is typically within about 10% of the measured edge of absorption."]}, "run_times": {"this_property": ["Our DFT code, r²SCAN single point (20 atoms, 36 k-points): 8 s on 4 vCPUs (Intel Xeon).", "Our DFT code, HSE06 single point with band energies (20 atoms, 36 k-points, bands at 4 k-points): 87 s on 16 vCPUs (AMD EPYC).", "Our DFT code, r²SCAN single point with band energies (20 atoms, 60 k-points, bands at 4 k-points): 14 s on 4 vCPUs (Intel Xeon).", "Our DFT code, r²SCAN DFPT Γ-point phonons, permittivity and Born charges with their ground state (20 atoms, 48 k-points, further k-points of its own for the field's response): 55 s on 16 vCPUs (AMD EPYC).", "pydefect, finite-size charge corrections, 73 runs: 2 to 6 s each on 4 vCPUs, summing to 3.1 min.", "Its runs, timed or not, include those on the perfect crystal, and the semilocal search for the defect's structures."]}}